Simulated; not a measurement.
{"formula": "Tl2AgCuCl6", "space_group": "I4/mmm", "property": "orbital make-up of the electronic states", "method": {"name": "r²SCAN+U+rVV10 (U = 3 eV on Cu), with Löwdin's projections of the states", "program": "our DFT code", "known_error": "In our tests on eleven compounds of Cr to Ni, VASP's U, which acts on other orbitals than our DFT code's, gave the d states 1 to 9 points more of the valence edge, in one made the lowest empty state another band's, and moved the d states' centre up by up to 0.4 eV and the anion's p down by up to 0.6 in the five where those were compared, while another choice of orbitals often changes a share by 10 to 60% of itself."}, "notes": ["Our DFT code projects the states on free atoms' orbitals, made orthogonal by Löwdin's method, and our own script averages over energy, so counts and shares are approximate.", "A shell's centre is the mean energy of the middle 80% of its filled states, over all its element's atoms, and its marks are the means around their 10% and 90% points. Its count includes its share of the bonds, so a formally empty shell has one too.", "Energies are from the Fermi level, and states are counted down to −12 eV, or −17 for Tl 6s, Tl 6p and Cl 3p. A shell may have gaps between its marks, so its centre is a mean and needn't be a level. Weight in a distant band can pull a mark far out, and the centre too.", "The U lowers the filled states of the shell that it acts on and raises the empty ones, so these figures depend on its size.", "Densities of states are of both spins, and are converged to about 5%, except beside narrow peaks and in dips. Those at the Fermi level are averaged over about 0.1 eV, so beside a steep edge they take in its tail.", "The rest of the states lies in shells that aren't named, such as most elements' outer s, or in no orbital, as between the atoms. Most metals' empty p shells aren't projected on, so their neighbours' counts and shares take in part of that weight.", "These states are calculated without spin–orbit coupling, which would split Tl 6p.", "The remaining notes are on the crystal's structure and ground state.", "r²SCAN+U+rVV10 can choose the wrong magnetic order, or give one to a crystal that really has none."], "caution": "The crystal's structure or ground state is in some doubt; see the notes after the results.", "structure": {"cell": {"a": 6.899, "c": 10.056}, "sites": [["Tl", "4d", 0, 0.5, 0.25], ["Ag", "2a", 0, 0, 0], ["Cu", "2b", 0, 0, 0.5], ["Cl", "4e", 0, 0, 0.241], ["Cl", "8h", 0.2658, 0.2658, 0]], "relaxed_in": "r²SCAN+U+rVV10 (U = 3 eV on Cu)", "starting_structure": "a calculated one from the Alexandria database"}, "values": {"filled_shells": {"Tl 6s": {"electrons_per_atom": 2.0, "centre_eV": -3.41, "lower_mark_eV": -5.1, "upper_mark_eV": -1.1}, "Tl 6p": {"electrons_per_atom": 0.7, "centre_eV": null, "lower_mark_eV": null, "upper_mark_eV": -1.6}, "Ag 4d": {"electrons_per_atom": 9.5, "centre_eV": -3.61, "lower_mark_eV": -5.2, "upper_mark_eV": -1.5}, "Cu 3d": {"electrons_per_atom": 9.4, "centre_eV": -3.56, "lower_mark_eV": -5.0, "upper_mark_eV": -1.7}, "Cl 3p": {"electrons_per_atom": 5.5, "centre_eV": -2.52, "lower_mark_eV": -5.0, "upper_mark_eV": -1.1}}, "states_at_the_fermi_level_per_eV_per_atom": 0.16, "mean_states_per_eV_per_atom_in_ranges_from_the_fermi_level": {"−1.5 to 0 eV": 0.81, "−0.3 to 0 eV": 0.13, "0 to 0.3 eV": 0.22, "0 to 1.5 eV": 0.13}, "shares_at_the_fermi_level_percent": {"Cl 3p": 62, "Ag 4d": 22, "Cu 3d": 12, "the rest": 3}, "states_at_the_fermi_level_per_eV_per_atom_of_its_element": {"Tl 6s": 0.0, "Tl 6p": 0.001, "Ag 4d": 0.35, "Cu 3d": 0.19, "Cl 3p": 0.16}}, "ground_state": {"method": "r²SCAN+U+rVV10", "program": "our DFT code", "energy_above_hull_meV_per_atom": 28, "magnetic_order": "antiferromagnetic"}, "notes_on_the_results": {"notes": ["Part of Tl 6p lies far down, among the s bands, which pull its lower mark down to −15.2 eV, and can pull its centre too, which comes out at −5.31 eV, so neither is given as a value.", "Within 1.5 eV of the Fermi level the density of states, per eV and atom and averaged over about 0.1 eV, is highest (2.02) at −1.25 eV. It stays above half of that from −2.53 to −0.98 eV, which reaches beyond those 1.5 eV. Within 1.5 eV of the Fermi level it is lowest (0.000) at the upper end of that range.", "The remaining notes are on the crystal's structure and ground state.", "In its magnetic order, a distortion strains the crystal by up to 0.8% and shifts atoms by up to 0.04 Å, which is averaged out in the structure that is given.", "The electrons with a U may settle in several states, and this is the lowest that a search found in this cell.", "The crystal comes out as a metal with its U, which suits insulators: a U favours moments, and an order of charges or orbitals that would open a gap can be missed."]}, "run_times": {"this_property": ["Our DFT code, r²SCAN+U+rVV10 single point with density of states (20 atoms, 100 k-points, 700-point k-mesh for the density of states, spin-polarised): 2.4 min on 16 vCPUs (Intel Xeon)."]}}